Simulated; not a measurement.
{"formula": "Sr2Mg3Au4Al", "space_group": "P-4m2", "property": "orbital make-up of the electronic states", "method": {"name": "r²SCAN, with Löwdin's projections of the states", "program": "our DFT code", "known_error": "In our tests on 61 crystals, our DFT code and VASP agreed within 0.05 eV on a centre and 1 point on a share nine times in ten, but another choice of orbitals often changes a share by 10 to 60% of itself, and typically moves a centre by 0.1 eV, or by 0.3 for an early metal's d and 0.7 for a metal's p."}, "notes": ["Our DFT code projects the states on free atoms' orbitals, made orthogonal by Löwdin's method, and our own script averages over energy, so counts and shares are approximate.", "A shell's centre is the mean energy of the middle 80% of its filled states, over all its element's atoms, and its marks are the means around their 10% and 90% points. Its count includes its share of the bonds, so a formally empty shell has one too.", "Energies are from the Fermi level, and states are counted down to −12 eV, or −17 for Al 3p. A shell may have gaps between its marks, so its centre is a mean and needn't be a level. Weight in a distant band can pull a mark far out, and the centre too.", "Densities of states are of both spins, and are converged to about 5%, except beside narrow peaks and in dips. Those at the Fermi level are averaged over about 0.1 eV, so beside a steep edge they take in its tail.", "The empty d shell of Sr is projected on for the shares, and not for the counts.", "The d shell of Sr is wide enough to take in part of the neighbours' states, so its weight at the Fermi level can be too high.", "These states are calculated without spin–orbit coupling, which would split Au 5d."], "caution": "Some of these results are doubtful; see the notes after them.", "structure": {"cell": {"a": 4.773, "c": 10.166}, "sites": [["Sr", "2g", 0, 0.5, 0.2581], ["Mg", "1a", 0, 0, 0], ["Mg", "2g", 0, 0.5, 0.6232], ["Au", "1c", 0.5, 0.5, 0.5], ["Au", "1d", 0, 0, 0.5], ["Au", "2g", 0, 0.5, 0.8841], ["Al", "1b", 0.5, 0.5, 0]], "relaxed_in": "r²SCAN", "starting_structure": "a calculated one from the Alexandria database"}, "values": {"filled_shells": {"Au 5d": {"electrons_per_atom": 9.8, "centre_eV": -5.01, "lower_mark_eV": -5.7, "upper_mark_eV": -4.4}, "Al 3p": {"electrons_per_atom": 3.0, "centre_eV": -2.57, "lower_mark_eV": -5.9, "upper_mark_eV": -0.3}}, "states_at_the_fermi_level_per_eV_per_atom": 0.43, "mean_states_per_eV_per_atom_in_ranges_from_the_fermi_level": {"−1.5 to 0 eV": 0.35, "−0.3 to 0 eV": 0.44, "0 to 0.3 eV": 0.44, "0 to 1.5 eV": 0.46}, "shares_at_the_fermi_level_percent": {"Sr 4d": 29, "Al 3p": 18, "Au 5d": 5, "the rest": 48}, "states_at_the_fermi_level_per_eV_per_atom_of_its_element": {"Sr 4d": 0.62, "Au 5d": 0.051, "Al 3p": 0.77}}, "ground_state": {"method": "r²SCAN", "program": "our DFT code", "energy_above_hull_meV_per_atom": 47, "magnetic_order": "none"}, "notes_on_the_results": {"notes": ["Within 1.5 eV of the Fermi level the density of states, per eV and atom and averaged over about 0.1 eV, is highest (0.55) at +0.80 eV. Within 1.5 eV of the Fermi level it is lowest (0.26) at −1.15 eV.", "The rest of the states lies in shells that aren't named, such as most elements' outer s, or in no orbital, as between the atoms. At the Fermi level it is so large that the named shells are a poor description. Most metals' empty p shells aren't projected on, so their neighbours' counts and shares take in part of that weight."]}, "run_times": {"this_property": ["Our DFT code, r²SCAN single point with density of states, 2 runs (10 atoms, 256 k-points, 1,372-point k-mesh for the density of states): 21 to 37 s each on 16 vCPUs.", "Of these, the runs added for the analysis of the shells (methods run: r²SCAN) used 5.6 vCPU-minutes.", "Of these, the runs added for the analysis of the Fermi level (methods run: r²SCAN) used 9.9 vCPU-minutes.", "A calculation may also rest on runs that weren't added for it."]}}